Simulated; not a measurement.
{"formula": "AgTaF6", "space_group": "R-3", "property": "Bader charges", "method": {"name": "r²SCAN, with Bader's analysis of the density", "program": "our DFT code", "known_error": "In our tests on over 100 crystals, our DFT code's and VASP's mean charges of an element differed by 0.01 e in the median, and by about 0.3 e at most, in perchlorates, where our DFT code's match a calculation with all the electrons."}, "notes": ["A Bader charge is not an oxidation state: in a salt it's usually smaller, and in an alloy it also counts how the atoms share the space.", "Our own script averages the atoms' charges, and gives any maximum of the density on a bond between two like atoms of a non-metal or metalloid to those atoms.", "The values leave out spin–orbit coupling.", "The remaining notes are on the crystal's structure and ground state.", "r²SCAN puts Cu's and Ag's filled d levels too high, so such a compound's gap is typically 1 to 2 eV too narrow, and can close.", "With spin–orbit coupling a gap in r²SCAN is usually too narrow, so it needn't be nearer the real one than the gap without."], "structure": {"cell": {"a": 5.273, "c": 16.139}, "sites": [["Ag", "3a", 0, 0, 0], ["Ta", "3b", 0, 0, 0.5], ["F", "18f", 0.0003, 0.2944, 0.5689]], "relaxed_in": "r²SCAN", "starting_structure": "a calculated one from the Alexandria database"}, "values": {"mean_charges_e": {"Ag": 0.87, "Ta": 3.29, "F": -0.69}, "mean_basin_volumes_Å3": {"Ag": 20.7, "Ta": 8.7, "F": 16.2}}, "ground_state": {"method": "r²SCAN", "program": "our DFT code", "energy_above_hull_meV_per_atom": 6, "magnetic_order": "none"}, "notes_on_the_results": {"notes": ["The basins leave out 2% of the cell, where the density is under 0.001 electrons per bohr³.", "The remaining notes are on the crystal's structure and ground state.", "The crystal lies 6 meV per atom above another structure of this formula, a measured one (COD 1509333) in space group P4_2/mcm."]}, "run_times": {"this_property": ["Our DFT code, r²SCAN single point with Bader charges (8 atoms, 320 k-points): 11 s on 4 vCPUs (AMD EPYC)."]}}